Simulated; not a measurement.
{"formula": "K2Cu2MnBr6", "space_group": "C2/m", "property": "refractive index and optical absorption", "method": {"name": "r²SCAN+U+rVV10 by independent particles, moved to HSE06's gap, without excitons, local fields, phonons or spin–orbit coupling", "program": "dft", "known_error": "We have no test on magnets, and in our tests on 54 other crystals with direct gaps over 1.2 eV, it missed the refractive index measured below the gap by 3% on average."}, "notes": ["In a magnet one shift for all transitions is crude, and those within an ion's own shell, which colour many such crystals, are missing.", "The onsets share the error of HSE06's gap. In our tests on 44 magnetic insulators of 3d metals, HSE06 missed the measured gap, mostly an edge of absorption, by 0.7 eV on average, and was usually too wide.", "The remaining notes are on the crystal's structure and ground state.", "r²SCAN binds monovalent Cu in halides too weakly against divalent Cu and the metal, by 0.3 to 0.5 eV for each Cu atom in our tests against measurement. So it makes the real CuCl, CuBr and CuI unstable, and halides with less Cu too stable.", "In our tests on five chlorides and bromides, the gap in r²SCAN with a U was up to 1.5 eV too narrow.", "r²SCAN+U+rVV10 can choose the wrong magnetic order, or give one to a crystal that really has none."], "values": {"refractive_index_at_long_wavelengths": 1.88, "electronic_permittivity": 3.55, "refractive_index_at_589_nm": 1.95, "refractive_index_at_589_nm_by_polarisation": {"at 19° from c": 1.91, "along b": 1.96, "at 13° from a": 1.98}, "birefringence_at_long_wavelengths": 0.066, "birefringence_at_589_nm": 0.071, "abbe_number": 18, "onset_of_direct_absorption_at_1_per_μm_eV": 3.24, "onset_above_band_gap_eV": 0.21, "onset_of_direct_absorption_at_10_per_μm_eV": 3.88, "direct_absorption_at_589_nm_per_μm": 0, "efficiency_of_an_ideal_solar_cell_0.5_μm_thick_by_direct_absorption_percent": 2.4}, "structure": {"cell": {"a": 13.151, "b": 7.478, "c": 7.472, "beta": 122.03}, "sites": [["K", "4i", 0.2403, 0, 0.712], ["Cu", "4i", 0.4466, 0, 0.296], ["Mn", "2a", 0, 0, 0], ["Br", "4i", 0.2375, 0, 0.1412], ["Br", "8j", 0.053, 0.2434, 0.2997]], "relaxed_in": "r²SCAN+U+rVV10 (U = 1.7 eV on Mn)", "starting_structure": "a calculated one from the Alexandria database"}, "ground_state": {"method": "r²SCAN+U+rVV10", "program": "dft", "energy_above_hull_meV_per_atom": 67, "magnetic_order": "antiferromagnetic"}, "notes_on_the_results": {"notes": ["Every transition is moved up by 1.16 eV, which makes the least direct gap 3.03 eV, as in HSE06. That is also its band gap.", "The transition across r²SCAN+U+rVV10's least direct gap is forbidden or nearly so: its Kane energy 2|p|²/m is under 0.01 eV. The first transition at that point whose mean Kane energy is 1 eV or more lies 2.27 eV higher.", "Some polarisation reaches 1 per μm at 3.19 eV, and at 3.57 eV all of them do, a spread of 0.39 eV. The first polarisation lies along b and the last nearly perpendicular to the ab plane, 89° apart.", "Up to 10 eV, the mean ε₂, smoothed by 0.1 eV, has a peak of 1.9 at 4.5 eV.", "Sunlight (AM1.5G) offers 1.7 mA/cm² above the band gap of 3.03 eV, of which a film 500 nm thick on a mirror, with no reflection at its front, absorbs 1.0. With only the radiative loss of a perfect absorber with that gap, a film's efficiency would be 2.4%."]}, "run_times": {"this_property": ["HSE06 single point with band energies (22 atoms, 12 k-points, bands at 6 k-points, spin-polarised): 52 s on 32 vCPUs (Intel Xeon).", "r²SCAN+U+rVV10 single point with independent-particle optics (22 atoms, 64 k-points, 233 bands, k·p interpolation between the k-points, spin-polarised): 4.7 min on 16 vCPUs (Intel Xeon).", "r²SCAN+U+rVV10 single point with independent-particle optics (22 atoms, 64 k-points, 1 k-point for the optics, 51 empty bands, spin-polarised): 43 s on 16 vCPUs (AMD EPYC).", "Together these used 1.9 vCPU-hours."]}}